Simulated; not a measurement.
{"formula": "C7H6N6O2", "space_group": "P-1", "property": "effective masses", "method": {"name": "r²SCAN+rVV10 without spin–orbit coupling or phonons, as the bare bands' conductivity masses, averaged over each edge's carriers at 300 K", "program": "The DFT code and BoltzTraP2 26.3.1"}, "notes": ["A carrier's mass is the harmonic mean over directions.", "The distance to the next band is the least at one k-point, among the states within 0.1 eV of the edge.", "Values are capped at 50 mₑ. A heavier mass is only rough, and the interpolation's noise can make it far too light.", "Coordinates of k are in the reciprocal axes of the conventional cell.", "The remaining notes are on the crystal's structure and ground state.", "In a crystal of molecules, the gap in r²SCAN+rVV10 was typically 35 to 45% narrower than by G₀W₀ in our tests."], "structure": {"cell": {"a": 7.797, "b": 7.756, "c": 8.447, "alpha": 70.5, "beta": 72.28, "gamma": 60.77}, "sites": [["C", "2i", 0.0266, 0.1937, 0.1721], ["C", "2i", 0.0251, 0.1052, 0.7418], ["C", "2i", 0.0792, 0.9049, 0.8308], ["C", "2i", 0.1267, 0.7923, 0.3548], ["C", "2i", 0.1829, 0.0905, 0.2643], ["C", "2i", 0.2323, 0.8917, 0.3582], ["C", "2i", 0.3583, 0.3171, 0.1377], ["H", "2i", 0.0149, 0.6491, 0.8935], ["H", "2i", 0.1611, 0.6379, 0.4256], ["H", "2i", 0.2025, 0.8284, 0.8996], ["H", "2i", 0.3251, 0.2741, 0.9244], ["H", "2i", 0.3517, 0.8172, 0.432], ["H", "2i", 0.4276, 0.4424, 0.8934], ["O", "2i", 0.054, 0.397, 0.7106], ["O", "2i", 0.2821, 0.1108, 0.8172], ["N", "2i", 0.1276, 0.2118, 0.7555], ["N", "2i", 0.2891, 0.1932, 0.2659], ["N", "2i", 0.3307, 0.1867, 0.4145], ["N", "2i", 0.3475, 0.3637, 0.9727], ["N", "2i", 0.4175, 0.3019, 0.3755], ["N", "2i", 0.4389, 0.3859, 0.2065]], "relaxed_in": "r²SCAN+rVV10", "starting_structure": "a measured one from the Crystallography Open Database"}, "values": {"electron_mass_mₑ": 12, "electron_masses_by_direction_mₑ": {"at 12° from [01−1]": 7.6, "at 14° from [111]": 11, "at 16° from the normal to the bc plane": 38}, "electron_density_of_states_mass_mₑ": 11, "effective_density_of_conduction_states_at_300_K_per_cm3": 9.1e+20, "conduction_bottom_at": "near k = (0.33, 0.64, 0.13)", "distance_to_the_next_conduction_band_eV": 0.01, "hole_mass_mₑ": 11, "hole_masses_by_direction_mₑ": {"at 5° from [01−1]": 4.6, "at 18° from [101]": 28, "at 15° from [1−1−1]": "over 50"}, "hole_density_of_states_mass_mₑ": 12, "effective_density_of_valence_states_at_300_K_per_cm3": 1.1e+21, "valence_top_at": "zone-boundary point k = (0.5, 0, 0)", "distance_to_the_next_valence_band_eV": 0.0}, "ground_state": {"method": "r²SCAN+rVV10", "program": "dft", "energy_above_hull_meV_per_atom": 404, "magnetic_order": "none"}, "notes_on_the_results": {"notes": ["Holes, whose edge lies at the zone-boundary point k = (0.5, 0, 0): 4.58 mₑ at 5° from [01−1], 27.8 at 18° from [101] and 71 at 15° from [1−1−1], with a harmonic mean of 11.2. Their density-of-states mass, with all bands and valleys, is 12.1 mₑ. At the edge's own wavevector, the next band lies 0.26 eV lower. Among the states within 0.1 eV of the edge, that vertical distance falls to zero.", "The remaining notes are on the crystal's structure and ground state.", "Its volume ends 7% smaller than in the measured structure from which it began. The calculation leaves out thermal and zero-point expansion."], "on_the_method": {"known_error": "We have no test on crystals of molecules or on bands as narrow as its electrons' and holes', whose masses depend strongly on the functional, and whose real carriers often hop as small polarons."}}, "run_times": {"this_property": ["r²SCAN+rVV10 single point with band energies, 6 runs (42 atoms, 3×3×3 k-mesh): from 7 s (bands at 1 k-point) to 28 s (bands at 320 k-points) on 16 vCPUs (AMD EPYC), summing to 1.9 min.", "BoltzTraP2, band interpolation and Boltzmann transport (42 atoms, 4 bands, 426 irreducible k-points): 8 s on 4 vCPUs (AMD EPYC).", "Together these used 31 vCPU-minutes."]}}